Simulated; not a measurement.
{"formula": "TlSbO3", "space_group": "R-3", "property": "Seebeck coefficient against doping and temperature", "of": {"carriers": "electrons"}, "method": {"name": "Boltzmann equation at a constant relaxation time, on HSE06's bands with spin–orbit coupling, as our own script fitted them to its levels and r²SCAN's", "program": "The DFT code and BoltzTraP2 26.3.1", "known_error": "In our only tests with gaps over 1 eV in r²SCAN, on three oxides and TiCoSb, whose gaps reach 2.2 eV, it fell short of all 14 measured coefficients, typically by a third."}, "notes": ["BoltzTraP2 interpolated the bands from 228 k-points that symmetry leaves distinct, and misses further points near the edges by about 1 meV.", "Each mass is that of one parabolic band with as many electrons and the same conductivity or Seebeck coefficient.", "The values without an axis are for grains of all orientations side by side.", "While one sign of carrier conducts, the coefficient depends on how the relaxation time changes with energy, and not on its length. The second set of values has scattering in proportion to the density of states, which in doped crystals missed measurements by more, nearly always falling short, and sometimes had the wrong sign.", "Doping only moves the Fermi level in the static crystal's bands, which is crude at 10²¹ per cm³. Phonon drag and polarons are left out, and whether the crystal can be so doped or so heated isn't calculated.", "The remaining notes are on the crystal's structure and ground state.", "The gap in r²SCAN+rVV10 is typically 20 to 30% too narrow, by our tests."], "caution": "Some of these results are doubtful; see the notes after them.", "values": {"net_doping_per_cm3": [1e+18, 1e+19, 1e+20, 1e+21], "seebeck_coefficient_microvolt_per_K": {"300 K": [-628, -429, -232, -63], "600 K": [-699, -501, -304, -124], "900 K": [-746, -547, -350, -162]}, "seebeck_coefficient_with_scattering_by_density_of_states_microvolt_per_K": {"300 K": [-627, -429, -234, -48], "600 K": [-685, -486, -288, -82], "900 K": [-713, -515, -316, -116]}, "seebeck_coefficient_by_axis_microvolt_per_K": {"a": {"300 K": [-627, -429, -232, -73], "600 K": [-711, -512, -316, -142], "900 K": [-763, -565, -367, -178]}, "c": {"300 K": [-628, -429, -231, -52], "600 K": [-686, -488, -290, -100], "900 K": [-723, -525, -327, -135]}}, "conductivity_over_relaxation_time_1e18_per_ohm_m_s": {"300 K": [0.021, 0.21, 2.1, 22], "600 K": [0.022, 0.22, 2.2, 23], "900 K": [0.022, 0.22, 2.2, 23]}, "conductivity_over_relaxation_time_by_axis_1e18_per_ohm_m_s": {"a": {"300 K": [0.016, 0.16, 1.6, 18], "600 K": [0.017, 0.17, 1.7, 20], "900 K": [0.019, 0.19, 1.9, 21]}, "c": {"300 K": [0.032, 0.32, 3.1, 31], "600 K": [0.031, 0.31, 3.0, 29], "900 K": [0.029, 0.29, 2.8, 26]}}, "fermi_level_above_the_conduction_band_bottom_eV": {"300 K": [-0.13, -0.08, -0.01, 0.13], "600 K": [-0.31, -0.19, -0.06, 0.12], "900 K": [-0.5, -0.32, -0.14, 0.1]}, "conductivity_mass_in_electron_masses": {"300 K": [1.3, 1.3, 1.3, 1.3], "600 K": [1.3, 1.3, 1.3, 1.2], "900 K": [1.3, 1.3, 1.3, 1.3]}, "seebeck_mass_in_electron_masses": {"300 K": [2.8, 2.8, 2.7, 2.2], "600 K": [2.5, 2.5, 2.4, 2.4], "900 K": [2.4, 2.4, 2.3, 2.3]}, "highest_power_factor_over_relaxation_time_1e10_W_per_m_K2_s": {"300 K": 13, "600 K": 35, "900 K": 59}, "doping_at_that_power_factor_per_cm3": {"300 K": 2e+20, "600 K": 1e+21, "900 K": 1e+21}, "seebeck_coefficient_at_that_power_factor_microvolt_per_K": {"300 K": -168, "600 K": -124, "900 K": -162}, "gap_of_these_bands_eV": 3.18}, "structure": {"cell": {"a": 5.322, "c": 21.064}, "sites": [["Tl", "6c", 0, 0, 0.1248], ["Sb", "6c", 0, 0, 0.3335], ["O", "18f", -0.0001, 0.381, 0.0526]], "relaxed_in": "r²SCAN+rVV10", "starting_structure": "a calculated one from the Materials Project"}, "ground_state": {"method": "r²SCAN+rVV10", "program": "dft", "energy_above_hull_meV_per_atom": 0, "magnetic_order": "none"}, "notes_on_the_results": {"notes": ["The bands are r²SCAN's, corrected by a fit to HSE06's own levels at 43 k-points. Near the edges the fit misses a point that is left out of it by about 1 meV, on average.", "The bands have a gap of 3.18 eV, against a gap of 2.72 eV in r²SCAN with spin–orbit coupling.", "Within 0.3 eV of their bottom, the conduction bands have minima at a point near k = (0.17, −0.01, 1.43) (one valley) and at a point near k = (0.33, 0.27, 0.38) (6 valleys, 0.21 eV higher). Here k is in the reciprocal axes of the conventional cell. Valleys with a barrier of under 15 meV between them count as one.", "The highest power factor is sought among the dopings of 10¹⁷ to 10²¹ per cm³ that give the coefficient the carriers' own sign, and leave the Fermi level within 0.5 eV of the gap. At 600 and 900 K it is still rising at one of those limits."]}, "run_times": {"this_property": ["r²SCAN single point, 2 runs (10 atoms): 6 s (81 k-points) and 9 s (245 k-points) on 4 vCPUs (AMD EPYC).", "r²SCAN single point with band energies, 2 runs (10 atoms, 81 k-points): 7 s (bands at 18 k-points) and 10 s (bands at 69 k-points) on 4 vCPUs (AMD EPYC).", "r²SCAN+SOC single point with band energies, 6 runs (10 atoms, 81 k-points): from 5 s (bands at 27 k-points) to 20 s (bands at 157 k-points) on 16 vCPUs, summing to 69 s.", "Gaussian-process model of a hybrid's correction to the bands, 3 runs: 1 s each on 4 vCPUs (Intel Xeon), summing to 3 s.", "HSE06+SOC single point with band energies, 2 runs (10 atoms, 25 k-points, light settings): 62 s (bands at 17 k-points) and 1.9 min (bands at 21 k-points) on 16 vCPUs (AMD EPYC).", "BoltzTraP2, band interpolation and Boltzmann transport (10 atoms, 3 bands, 228 irreducible k-points): 4 s on 4 vCPUs (Intel Xeon).", "BoltzTraP2, band interpolation and search for valleys (10 atoms, 3 bands, 228 irreducible k-points): 3 s on 4 vCPUs (Intel Xeon).", "Together these used 68 vCPU-minutes."]}}